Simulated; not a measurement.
{"formula": "Zr10Zn3Bi3", "space_group": "P-62m", "property": "plasma frequency and Fermi velocity", "method": {"name": "r²SCAN", "program": "The DFT code and BoltzTraP2 26.3.1", "known_error": "In our tests on 28 metals, its plasma frequencies missed the measured ones by 13% in the median and were mostly too high, most of all in the magnets Fe and FeSn, at 1.7 and 2.6 times the measured."}, "notes": ["BoltzTraP2 interpolated the bands from 70 irreducible k-points. The sums over the Fermi surface are at 300 K, without spin–orbit coupling. The plasma frequency is Drude's, unscreened. All electrons are taken to have one mean free path λ, which isn't calculated. Correlations that make electrons heavier are left out."], "structure": {"cell": {"a": 8.391, "c": 5.766}, "sites": [["Zr", "3f", 0.2417, 0, 0], ["Zr", "3g", 0.7641, 0, 0.5], ["Zr", "4h", "1/3", "2/3", 0.2368], ["Zn", "3f", 0.6129, 0, 0], ["Bi", "3g", 0.3982, 0, 0.5]], "relaxed_in": "r²SCAN", "starting_structure": "a calculated one from the Alexandria database"}, "values": {"plasma_frequency_eV": 2.14, "rms_fermi_velocity_1e5_m_per_s": 3.52, "resistivity_times_mean_free_path_1e-16_ohm_m2": 40.6, "lowest_plasma_frequency_eV": 1.42, "highest_plasma_frequency_eV": 3.11, "resistivity_times_mean_free_path_along_best_axis_1e-16_ohm_m2": 22.2, "resistivity_times_mean_free_path_along_worst_axis_1e-16_ohm_m2": 69.6}, "ground_state": {"method": "r²SCAN", "program": "dft", "energy_above_hull_meV_per_atom": 67, "magnetic_order": "none"}, "notes_on_the_results": {"notes": ["The plasma frequency is 1.42 eV in the ab plane and 3.11 along c, with a root mean square of 2.14. On their own k-mesh, these sums have 0.31 states per eV and atom at the Fermi level.", "The resistivity times λ is 69.6 × 10⁻¹⁶ Ω m² in the ab plane and 22.2 along c, with a harmonic mean of 40.6."]}, "run_times": {"this_property": ["r²SCAN single point with band energies, 3 runs (16 atoms, 175 k-points): from 19 s (bands at 35 k-points) to 84 s (bands at 320 k-points) on 16 vCPUs (Intel Xeon), summing to 2.1 min.", "BoltzTraP2, band interpolation and Boltzmann transport, 2 runs (16 atoms): 4 s (9 bands, 35 irreducible k-points) and 5 s (10 bands, 70 irreducible k-points) on 4 vCPUs (Intel Xeon).", "Together these used 34 vCPU-minutes."]}}